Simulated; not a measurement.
{"material": "Ca₂N on BP(001)", "family": "metallic compounds on III–V and II–VI semiconductors", "design": {"semiconductor": "BP", "face": "(001)", "contact": "Ca2N"}, "name": "Ca₂N on BP(001)", "semiconductor": "BP", "semiconductor_face": "(001)", "contact": "Ca2N", "contact_structure": "relaxed from COD 2200084", "contact_space_group": "R-3m", "spin": "none, so any magnetic order is left out", "terminating_element": null, "segregated_element": null, "method": "Periodic cells of alternating semiconductor and contact, each with two interfaces and its own orientation of the contact, which takes the strain. The learned potential PET-MAD chose each cell's endings and arrangement. Our DFT code then relaxed all but the semiconductor's middle in r²SCAN (PAW, 480 eV). A barrier joins r²SCAN's Fermi level to the bulk's HSE06 band edges through the electrostatic potential in that middle, with spin–orbit coupling in the valence edge. It and the interface energy are means of the cell's two interfaces. The interface energy is against the bulk semiconductor and the strained contact, whose strain energy is the learned potential's, at the chemical potentials given, which are in the middle of any range that is left free, and against the pure element for any added atoms. That with no reservoir has each cell at the potentials that favour it least, of those that the two crystals allow. A relaxation has settled once its forces are under 0.12 eV/Å and the next step promises under 0.03 eV, or once they are under 0.35 eV/Å and two steps have gained under 0.03 eV.", "check_against_measurements": {"summary": "This method failed its comparison with measurements on such contacts. Against 47 published barriers of cleanly laid contacts on III–V crystals, nearly all pure metals and two on an antimony-covered face, it was 0.30 eV off (root mean square), and 0.19 eV too low on average. The difference between two contacts on one crystal was 0.22 eV off, which is worse than the 0.17 eV of predicting none, though the difference between two semiconductors under one metal did beat that. These compounds, the ordered alloys and interface energies are unchecked. So these values are this method's, and aren't known to be a real contact's.", "properties": {}}, "notes": ["with one cell, the barrier is that of the arrangement found, and another search could give a different one", "every interface is clean and at 0 K; the search lets the outer 3 to 4 Å of each crystal mix, which for a reactive metal can take up most or all of the contact, as that may be only 11 Å thick", "the search is short and can miss the lowest arrangement, and the barriers have no image lowering or band bending", "the k-mesh is shifted to leave out the zone's centre, so states at a band's very edge aren't sampled; a negative barrier means that the Fermi level lies in the band, and its size is rough", "VASP supplied the band edges' small steps from the k-mesh to the true extrema, and the spin–orbit shift"], "caution": "Some of these results are doubtful; see the notes after them.", "electron_barrier_eV": 1.07, "hole_barrier_eV": 0.87, "hse06_band_gap_eV": 1.95, "interface_energy_J_per_m2": 0.13, "interface_energy_with_no_reservoir_J_per_m2": 1.01, "values_are": "means over the cells", "cells_without_a_result": 0, "barrier_standard_error_eV": 0.14, "barrier_standard_error_is": "from the 0.14 eV by which such a contact's cells usually scatter", "chemical_potentials_against_the_elements_eV": {"B": -0.48, "P": -0.48, "Ca": -0.67, "N": -1.35}, "cells": [{"contact_face": "(01-12)", "contact_strains_percent": [6.0, -0.2], "area_angstrom2": 51.3, "formula": "B45Ca20N8P51", "electron_barrier_eV": 1.07, "hole_barrier_eV": 0.87, "interface_energy_J_per_m2": 0.13, "rough_electron_barriers_at_the_semiconductors_upper_and_lower_faces_from_the_field_in_its_middle_eV": [1.21, 0.94], "k_mesh": [4, 4, 1], "largest_force_eV_per_angstrom": 0.066, "relaxation_settled": true, "thickest_mixed_layer_angstrom": 0.4, "contact_atoms": 28, "contact_atoms_over_3.6_angstrom_from_the_semiconductors": 19, "structure_from_the_learned_potential": {"lattice_angstrom": [[3.205, 6.409, 0.0], [-6.409, 3.205, 0.0], [3.17, 2.72, 36.385]], "species": ["Ca", "Ca", "Ca", "Ca", "N", "N", "Ca", "Ca", "P", "Ca", "Ca", "P", "P", "P", "P", "P", "B", "B", "B", "B", "B", "P", "P", "P", "P", "P", "B", "B", "B", "B", "B", "P", "P", "P", "P", "P", "B", "B", "B", "B", "B", "P", "P", "P", "P", "P", "B", "B", "B", "B", "B", "P", "P", "P", "P", "P", "B", "B", "B", "B", "B", "P", "P", "P", "P", "P", "B", "B", "B", "B", "B", "P", "P", "P", "P", "P", "B", "B", "B", "B", "B", "P", "P", "P", "P", "P", "B", "B", "B", "B", "B", "P", "P", "P", "P", "P", "B", "B", "B", "B", "B", "P", "P", "P", "P", "P", "Ca", "Ca", "Ca", "Ca", "N", "N", "Ca", "Ca", "Ca", "Ca", "N", "N", "Ca", "Ca", "Ca", "Ca", "N", "N"], "cartesian_positions_angstrom": [[-4.836, 3.106, -15.43], [-1.634, 1.454, -15.322], [1.152, 3.175, -15.261], [-2.005, 4.74, -15.188], [-3.944, 4.843, -13.86], [-0.809, 3.197, -13.836], [0.527, 1.582, -12.574], [-3.026, 2.844, -12.56], [1.647, 6.281, -12.352], [-3.231, 6.895, -12.533], [-0.368, 4.559, -11.947], [-4.779, 3.586, -10.205], [1.614, 6.891, -10.2], [-1.614, 6.492, -10.321], [-4.808, 5.959, -10.176], [-1.61, 2.79, -10.117], [0.014, 0.085, -9.092], [-0.032, 6.467, -9.15], [-3.173, 6.376, -9.117], [-3.213, 3.21, -9.031], [0.016, 3.115, -9.032], [-3.229, 8.02, -8.021], [0.026, 4.816, -8.019], [-0.056, 8.016, -7.918], [-3.139, 4.812, -7.922], [0.004, 1.59, -7.839], [1.605, 4.816, -6.846], [-1.644, 8.008, -6.812], [-1.559, 4.813, -6.811], [-1.63, 1.606, -6.775], [-4.769, 4.798, -6.781], [-4.806, 3.196, -5.662], [1.615, 3.215, -5.681], [1.588, 6.402, -5.671], [-1.594, 3.214, -5.663], [-1.605, 6.41, -5.673], [-0.005, 6.41, -4.533], [-3.201, 3.205, -4.531], [-3.203, 6.41, -4.534], [-0.005, -0.0, -4.536], [0.01, 3.206, -4.535], [-3.205, 1.602, -3.399], [-3.205, 4.807, -3.399], [-3.205, 8.012, -3.399], [0.0, 1.602, -3.399], [0.0, 4.807, -3.399], [1.602, 4.807, -2.266], [-1.602, 1.602, -2.266], [-1.602, 4.807, -2.266], [-1.602, 8.012, -2.266], [-4.807, 4.807, -2.266], [1.602, 6.409, -1.133], [-1.602, 3.205, -1.133], [-1.602, 6.409, -1.133], [-4.807, 3.205, -1.133], [1.602, 3.205, -1.133], [-3.205, 6.409, 0.0], [0.0, 0.0, 0.0], [0.0, 3.205, 0.0], [0.0, 6.409, 0.0], [-3.205, 3.205, 0.0], [-3.205, 8.012, 1.133], [0.0, 1.602, 1.133], [0.0, 4.807, 1.133], [-3.205, 1.602, 1.133], [-3.205, 4.807, 1.133], [-1.602, 4.807, 2.266], [-1.602, 8.012, 2.266], [-4.807, 4.807, 2.266], [1.602, 4.807, 2.266], [-1.602, 1.602, 2.266], [-1.602, 6.409, 3.399], [-4.807, 3.205, 3.399], [1.602, 3.205, 3.399], [1.602, 6.409, 3.399], [-1.602, 3.205, 3.399], [0.002, 3.201, 4.536], [-0.001, 6.4, 4.534], [-3.204, 3.205, 4.53], [-3.206, 6.417, 4.534], [0.0, 0.005, 4.531], [0.009, 4.795, 5.68], [-3.199, 1.595, 5.66], [-3.213, 4.81, 5.663], [-3.218, 8.027, 5.672], [-0.001, 1.6, 5.675], [-1.603, 8.046, 6.772], [-1.611, 4.777, 6.784], [-1.603, 1.555, 6.809], [-4.807, 4.844, 6.814], [1.605, 4.815, 6.85], [-1.609, 6.421, 7.84], [-1.611, 3.134, 7.914], [-4.807, 3.251, 7.922], [1.605, 3.23, 8.01], [1.602, 6.393, 8.039], [-3.216, 3.178, 9.044], [-0.105, 6.412, 9.059], [-3.116, 6.418, 9.058], [-0.05, 3.187, 9.099], [-6.341, 3.232, 9.148], [-2.826, 4.77, 10.147], [-0.461, 4.813, 10.154], [-0.407, 8.004, 10.234], [-2.772, 7.996, 10.251], [0.018, 1.636, 10.32], [-4.676, 3.62, 12.249], [1.328, 3.736, 12.257], [-1.688, 1.94, 12.558], [-1.748, 5.637, 12.599], [-0.71, 3.77, 13.789], [-3.878, 5.433, 13.754], [0.584, 2.279, 15.159], [-2.661, 3.908, 15.205], [-3.044, 7.155, 15.357], [0.196, 5.492, 15.353], [1.411, 3.968, 16.729], [-1.798, 5.588, 16.715], [-3.767, 5.646, 18.127], [-0.557, 4.035, 18.126], [2.254, 5.683, 18.265], [-0.928, 7.294, 18.229], [0.294, 5.738, 19.634], [-2.914, 7.352, 19.642]]}, "structure_relaxed_in_r2scan": {"lattice_angstrom": [[3.205, 6.409, 0.0], [-6.409, 3.205, 0.0], [3.19, 2.755, 36.371]], "species": ["Ca", "Ca", "Ca", "Ca", "N", "N", "Ca", "Ca", "P", "Ca", "Ca", "P", "P", "P", "P", "P", "B", "B", "B", "B", "B", "P", "P", "P", "P", "P", "B", "B", "B", "B", "B", "P", "P", "P", "P", "P", "B", "B", "B", "B", "B", "P", "P", "P", "P", "P", "B", "B", "B", "B", "B", "P", "P", "P", "P", "P", "B", "B", "B", "B", "B", "P", "P", "P", "P", "P", "B", "B", "B", "B", "B", "P", "P", "P", "P", "P", "B", "B", "B", "B", "B", "P", "P", "P", "P", "P", "B", "B", "B", "B", "B", "P", "P", "P", "P", "P", "B", "B", "B", "B", "B", "P", "P", "P", "P", "P", "Ca", "Ca", "Ca", "Ca", "N", "N", "Ca", "Ca", "Ca", "Ca", "N", "N", "Ca", "Ca", "Ca", "Ca", "N", "N"], "cartesian_positions_angstrom": [[-4.828, 3.136, -15.44], [-1.635, 1.474, -15.332], [1.153, 3.181, -15.28], [-2.0, 4.768, -15.208], [-3.93, 4.881, -13.832], [-0.806, 3.218, -13.828], [0.532, 1.623, -12.562], [-3.0, 2.854, -12.602], [1.667, 6.292, -12.333], [-3.216, 6.904, -12.523], [-0.38, 4.605, -11.968], [-4.789, 3.567, -10.187], [1.606, 6.866, -10.184], [-1.615, 6.509, -10.292], [-4.813, 5.984, -10.154], [-1.61, 2.797, -10.114], [0.009, 0.079, -9.082], [-0.038, 6.456, -9.135], [-3.174, 6.379, -9.111], [-3.214, 3.203, -9.042], [0.01, 3.119, -9.034], [-3.234, 8.019, -8.003], [0.016, 4.809, -8.001], [-0.052, 8.015, -7.916], [-3.148, 4.808, -7.925], [0.002, 1.592, -7.842], [1.598, 4.814, -6.837], [-1.642, 8.008, -6.811], [-1.57, 4.811, -6.807], [-1.631, 1.604, -6.776], [-4.772, 4.8, -6.782], [-4.81, 3.198, -5.661], [1.613, 3.214, -5.675], [1.586, 6.402, -5.669], [-1.595, 3.213, -5.661], [-1.604, 6.41, -5.67], [-0.006, 6.409, -4.53], [-3.204, 3.204, -4.532], [-3.202, 6.409, -4.534], [-0.008, -0.001, -4.535], [0.008, 3.205, -4.534], [-3.205, 1.602, -3.399], [-3.205, 4.807, -3.399], [-3.205, 8.012, -3.399], [0.0, 1.602, -3.399], [0.0, 4.807, -3.399], [1.602, 4.807, -2.266], [-1.602, 1.602, -2.266], [-1.602, 4.807, -2.266], [-1.602, 8.012, -2.266], [-4.807, 4.807, -2.266], [1.602, 6.409, -1.133], [-1.602, 3.205, -1.133], [-1.602, 6.409, -1.133], [-4.807, 3.205, -1.133], [1.602, 3.205, -1.133], [-3.205, 6.409, 0.0], [0.0, 0.0, 0.0], [0.0, 3.205, 0.0], [0.0, 6.409, 0.0], [-3.205, 3.205, 0.0], [-3.205, 8.012, 1.133], [0.0, 1.602, 1.133], [0.0, 4.807, 1.133], [-3.205, 1.602, 1.133], [-3.205, 4.807, 1.133], [-1.602, 4.807, 2.266], [-1.602, 8.012, 2.266], [-4.807, 4.807, 2.266], [1.602, 4.807, 2.266], [-1.602, 1.602, 2.266], [-1.602, 6.409, 3.399], [-4.807, 3.205, 3.399], [1.602, 3.205, 3.399], [1.602, 6.409, 3.399], [-1.602, 3.205, 3.399], [0.002, 3.202, 4.534], [-0.001, 6.4, 4.536], [-3.203, 3.206, 4.531], [-3.206, 6.42, 4.536], [-0.0, 0.007, 4.532], [0.006, 4.794, 5.68], [-3.198, 1.596, 5.659], [-3.211, 4.813, 5.663], [-3.213, 8.03, 5.672], [0.0, 1.604, 5.674], [-1.6, 8.045, 6.773], [-1.61, 4.78, 6.786], [-1.601, 1.559, 6.809], [-4.806, 4.847, 6.813], [1.605, 4.815, 6.843], [-1.606, 6.422, 7.842], [-1.607, 3.139, 7.913], [-4.809, 3.254, 7.918], [1.611, 3.234, 8.003], [1.599, 6.394, 8.025], [-3.213, 3.184, 9.042], [-0.1, 6.415, 9.065], [-3.113, 6.42, 9.064], [-0.043, 3.187, 9.1], [-6.35, 3.232, 9.143], [-2.828, 4.774, 10.132], [-0.432, 4.818, 10.145], [-0.404, 8.02, 10.205], [-2.782, 8.003, 10.228], [0.029, 1.634, 10.304], [-4.696, 3.612, 12.259], [1.329, 3.726, 12.257], [-1.674, 1.908, 12.539], [-1.773, 5.57, 12.601], [-0.729, 3.734, 13.757], [-3.894, 5.392, 13.74], [0.563, 2.244, 15.181], [-2.682, 3.858, 15.236], [-3.048, 7.15, 15.33], [0.194, 5.486, 15.346], [1.411, 3.973, 16.715], [-1.799, 5.583, 16.708], [-3.768, 5.656, 18.114], [-0.557, 4.032, 18.128], [2.266, 5.714, 18.215], [-0.917, 7.318, 18.176], [0.314, 5.774, 19.624], [-2.903, 7.395, 19.631]]}}], "notes_on_the_results": {"notes": ["in cell 1 the two interfaces together are rich in the semiconductor's anions, as the search could choose among a face's endings and add atoms; a real contact with fewer to draw on could have another barrier", "the search could add or remove atoms at the chemical potentials given, as if from a reservoir, and the interface energy includes what that gained; had the two crystals been their only source, with pure elements left over, the same cells would give 1.01 J/m², or less if those elements reacted in turn"]}, "run_times": ["structure search with the learned potential PET-MAD (124 atoms): 780 s on 16 vCPUs (AMD EPYC).", "r²SCAN relaxation in our DFT code (124 atoms): 130 s on 16 vCPUs (Intel Xeon).", "r²SCAN single point in our DFT code (124 atoms): 340 s on 16 vCPUs (Intel Xeon)."]}